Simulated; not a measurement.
{"formula": "AgCuAl2Te4", "space_group": "I-42m", "property": "point defect", "of": {"defect": "Al on Cu's site"}, "method": {"name": "r²SCAN+rVV10 supercell at one k-point, searched from several starting structures in PBEsol, corrected for its size, and set against HSE06's band edges", "program": "VASP 6.6.1, with our DFT code for the band edges and the permittivity, and pydefect 0.10.1 for the correction"}, "notes": ["Charges from +2 to −2 were calculated, in a supercell of 48 atoms whose images lie 11.4 Å apart. There, at one mean-value k-point, away from Γ, VASP relaxed 18 defect structures with PBEsol, and then, with r²SCAN+rVV10, the best at each charge that the defect held. A relaxation stops, often at its first step in the second functional, once it is predicted to gain under 4 meV more in the first or 8 meV in the second, and that gain is counted. One that runs out of steps may have up to 50 meV left. The size correction (after Kumagai and Oba) uses a static permittivity of 9.5 to 10.0 by axis.", "The remaining notes are on the crystal's structure and ground state.", "r²SCAN+rVV10 puts Cu's and Ag's filled d levels too high, so such a compound's gap is typically 0.6 to 1.1 eV too narrow, and can close.", "With spin–orbit coupling a gap in r²SCAN+rVV10 is usually too narrow, so it needn't be nearer the real one than the gap without."], "values": {"host_band_gap_eV": 1.49, "stable_charges": [2, 0], "transition_levels": [{"charges": "+2/0", "above_valence_band_eV": 1.05, "below_conduction_band_eV": 0.44}], "formation_energy_with_fermi_level_at_valence_band_top_eV": {"+2": -0.06, "+1": 1.32, "0": 2.04, "-1": 3.69, "-2": 5.64}, "formation_energy_with_fermi_level_in_mid_gap_eV": 1.44, "growth_for_these_energies": {"favours_the_defect": "most", "chemical_potentials_from_elements_at_0_K_eV": {"Al": -0.65, "Cu": -0.05}, "in_equilibrium_with": ["the phases into which the crystal would decompose, in its place", "solid CuAlTe₂ from the Materials Project", "solid Cu₃Al from the Materials Project", "solid CuAl₅Te₈ (structure by analogy)"]}, "opposite_growth": {"chemical_potentials_from_elements_at_0_K_eV": {"Al": -1.42, "Cu": -0.1}, "in_equilibrium_with": ["the phases into which the crystal would decompose, in its place", "solid CuAlTe₂ from the Materials Project", "solid CuTe from the Materials Project"], "adds_to_formation_energy_eV": 0.71}, "capture_of_a_carrier": {"charge_before": 1, "captures": "electron", "zero_phonon_line_eV": 0.77, "relaxation_energy_eV": 0.29, "mean_phonon_energy_meV": 21, "huang_rhys_factor": 13.4, "classical_barrier_to_nonradiative_capture_eV": 0.21, "emission_peak_if_radiative_eV": 0.49, "emission_width_at_300_K_eV": 0.29}}, "structure": {"cell": {"a": 6.072, "c": 12.382}, "sites": [["Ag", "2a", 0, 0, 0], ["Cu", "2b", 0, 0, 0.5], ["Al", "4d", 0, 0.5, 0.25], ["Te", "8i", 0.2368, 0.2368, 0.3747]], "relaxed_in": "r²SCAN+rVV10", "starting_structure": "a calculated one from the Alexandria database"}, "ground_state": {"method": "r²SCAN+rVV10", "program": "our DFT code", "energy_above_hull_meV_per_atom": 22, "magnetic_order": "none"}, "notes_on_the_results": {"notes": ["Aligned by the mean electrostatic potential, HSE06's valence-band top lies 0.41 eV below r²SCAN+rVV10's, and its conduction-band bottom 0.06 eV above r²SCAN+rVV10's, whose gap is 1.02 eV with the supercell's settings. These values leave out spin–orbit coupling, which narrows the ground state's gap by 0.17 eV. Unless it is said below, a deep level stays put while those edges move, so its depth changes by that edge's shift.", "The level (+2/0) takes more than one electron at once (negative U), and there the charge +1 lies 0.33 eV higher. No negative state was found to be stable in the gap (though the crossing (0/−1) lies only 0.16 eV inside the conduction band).", "At a charge of +2, it has 4 Te at 2.63 Å, where Cu had 4 Te at 2.56 Å. At a charge of 0, it has 3 Te at 2.81 Å, 1 Ag at 2.81 Å and 2 Al at 2.88 Å, where Cu had 4 Te at 2.56 Å (of which 1 Te is now 4.42 Å away), and lies 2.1 Å off the site.", "At a charge of −2 it or the atoms near it can rearrange, but the best such structure that was found misses being stable by 0.62 eV where it comes nearest: it has 2 Al at 2.61 Å, 3 Te at 2.74 to 3.05 Å and 1 Ag at 2.77 Å, where Cu had 4 Te at 2.56 Å (of which 1 Te is now 4.51 Å away), and lies 2.2 Å off the site.", "These energies put the crystal 22 meV per atom above its competing phases of other formulas, which is within the functional's error, so it is taken as level with them, which narrows the chemical potentials' range or fixes them.", "At a charge of +1 the defect can capture an electron from the conduction-band bottom, which frees 0.77 eV. The atoms then move, by 5.0 amu^½ Å in mass-weighted distance, and give 0.29 eV to phonons, so the emission peaks at 0.49 eV. Of that relaxation, 0.03 eV is the correction for the cell's size, mostly for the ions' polarisation beyond it. The motion and its forces are only those within the cell. By the forces that set off that motion, the phonons' mean energy is 21 meV, and so the Huang–Rhys factor is 13. That makes the band 0.18 eV wide at half its height in the cold, and 0.29 eV at 300 K. The two states' parabolas cross 0.21 eV up, which is the classical barrier to capture without light. Any error in HSE06's gap passes into these energies. This capture is at the level (+1/0), 0.72 eV above the valence-band top and 0.77 eV below the conduction-band bottom. That isn't among the levels above, since the state at a charge of +1 misses being stable by 0.33 eV where it comes nearest. In that state, with one unpaired electron and 30% of the atoms' spin on one Al, it has 3 Te at 2.68 to 2.71 Å, 1 Ag at 2.72 Å and 2 Al at 3.20 Å, where Cu had 4 Te at 2.56 Å (of which 1 Te is now 4.20 Å away), and lies 1.8 Å off the site. Stiff modes rule the phonons' mean energy, so the Huang–Rhys factor is a lower bound. In our tests in GaN, this method's emission peaks were 0.15 to 0.9 eV too low.", "With the Fermi level less than 0.03 eV above the valence-band top its energy is below zero, so it would form until it had pushed the Fermi level back.", "At a charge of −1, where it isn't stable, the last carriers may be the band's own, which only so small a cell holds near the defect. At a charge of 0 it has moved so far that it is really an interstitial beside a vacancy. Only the nearest neighbours are listed, so longer bonds may be left out."], "on_the_method": {"known_error": "This sort of defect wasn't checked systematically, but donors' levels deeper than 0.1 eV were 0.4 eV from measured ones on average, and anion vacancies' 0.6 eV; formation energies were 0.5 eV off for Schottky and Frenkel pairs, nearly all in halides, and a like calculation of neutral oxygen vacancies was 0.8 eV off."}}, "run_times": {"this_property": ["Our DFT code, r²SCAN single point, 2 runs (8 atoms): 7 s (36 k-points) and 14 s (200 k-points) on 4 vCPUs (AMD EPYC).", "Our DFT code, r²SCAN single point with band energies, 2 runs (8 atoms, 36 k-points): 10 s (bands at 14 k-points) and 15 s (bands at 49 k-points) on 4 vCPUs (AMD EPYC).", "Our DFT code, HSE06 single point with band energies (8 atoms, 75 k-points, bands at 3 k-points): 83 s on 16 vCPUs (AMD EPYC).", "Our DFT code, r²SCAN single point with band energies (8 atoms, 75 k-points, bands at 4 k-points): 8 s on 4 vCPUs (AMD EPYC).", "Our DFT code, r²SCAN DFPT Γ-point phonons, permittivity and Born charges with their ground state (8 atoms, 5×5×5 k-mesh, 9×9×9 k-mesh for the density and further k-points of its own for the field's response): 2.0 min on 16 vCPUs (AMD EPYC).", "pydefect, finite-size charge corrections, 20 runs: 2 to 3 s each on 4 vCPUs (AMD EPYC), summing to 41 s.", "Its runs, timed or not, include those on the perfect crystal, and any on an element, but not those behind its hull of competing phases."]}}